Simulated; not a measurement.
{"formula": "Cu2Mg3(PO4)3", "space_group": "C2/c", "property": "electronic permittivity and Born charges", "method": {"name": "HSE06 perturbation theory, with the ions held, on the structure from r²SCAN, in its magnetic order", "program": "dft", "known_error": "In our tests of HSE06 on 15 magnetic insulators, beside four in which it gave no value or didn't finish, the electronic permittivity was typically 6% from the measured one, and no crystal's mean error was much over 10%, except in two compounds of Eu, whose values were 20 and 51% too high."}, "notes": ["The indices and the reflectance, at normal incidence, hold well below the gap and above the vibrations, and the polarisability is by Clausius and Mossotti's relation. A single permittivity is a mean over directions, and the single index and the reflectance follow from the mean electronic permittivity. The principal indices are listed lowest first, and the birefringence is their spread.", "Tensors have x along a and y in the plane of a and b, and a Born tensor is that of the atom at its site's listed position, with a row for each direction of the field. An element's sites are numbered in the structure's order.", "The structure's stability wasn't tested in HSE06.", "The remaining notes are on the crystal's structure and ground state.", "r²SCAN can choose the wrong magnetic order, or give one to a crystal that really has none."], "caution": "Some of these results are doubtful; see the notes after them.", "structure": {"cell": {"a": 11.683, "b": 12.617, "c": 6.456, "beta": 114.07}, "sites": [["Cu", "4a", 0, 0, 0], ["Cu", "4e", 0, 0.4977, 0.25], ["Mg", "4e", 0, 0.7412, 0.25], ["Mg", "8f", 0.2129, 0.1578, 0.6204], ["P", "4e", 0, 0.2934, 0.25], ["P", "8f", 0.2327, 0.1151, 0.1236], ["O", "8f", 0.0374, 0.2271, 0.4652], ["O", "8f", 0.1027, 0.3753, 0.2601], ["O", "8f", 0.1248, 0.3934, 0.8235], ["O", "8f", 0.163, 0.1672, 0.8906], ["O", "8f", 0.1758, 0.0028, 0.1137], ["O", "8f", 0.2201, 0.1816, 0.3105]], "relaxed_in": "r²SCAN", "starting_structure": "a guess, made by putting other elements into another crystal's structure, and relaxing or resizing it with learned potentials"}, "values": {"electronic_permittivity": 2.89, "refractive_index": 1.7, "principal_refractive_indices": [1.664, 1.702, 1.73], "birefringence": 0.066, "reflectance_below_the_gap": 0.067, "electronic_polarisability_Å3_per_formula_unit": 20.0, "electronic_permittivity_tensor": [[2.89, 0, 0.02], [0, 2.99, 0], [0.02, 0, 2.77]], "born_charges_e": [{"site": "Cu1", "mean": 0.94, "tensor": [[1.21, 0.06, 0.22], [0.17, 0.85, 0.03], [0.2, 0.02, 0.76]]}, {"site": "Cu2", "mean": 1.84, "tensor": [[2.03, 0, 0.3], [0, 2.42, 0], [0.29, 0, 1.07]]}, {"site": "Mg1", "mean": 2.31, "tensor": [[2.32, 0, -0.03], [0, 2.27, 0], [0.04, 0, 2.33]]}, {"site": "Mg2", "mean": 2.25, "tensor": [[2.2, -0.06, -0.03], [0.01, 2.31, -0.04], [-0.02, 0.03, 2.25]]}, {"site": "P1", "mean": 3.5, "tensor": [[2.95, 0, -0.02], [0, 4.14, 0], [-0.14, 0, 3.41]]}, {"site": "P2", "mean": 3.62, "tensor": [[3.93, 0.36, 0.09], [-0.28, 3.51, 0.09], [0.23, 0.18, 3.41]]}, {"site": "O1", "mean": -1.74, "tensor": [[-1.34, 0, 0.07], [0, -1.81, 0.62], [0.08, 0.5, -2.06]]}, {"site": "O2", "mean": -1.57, "tensor": [[-1.68, -0.12, -0.1], [-0.13, -1.97, 0.05], [-0.1, 0, -1.04]]}, {"site": "O3", "mean": -1.78, "tensor": [[-2.73, 0.24, -0.4], [0.57, -1.47, 0.12], [-0.46, 0.08, -1.13]]}, {"site": "O4", "mean": -1.76, "tensor": [[-1.45, 0.07, -0.1], [0.12, -1.61, 0.47], [-0.09, 0.43, -2.22]]}, {"site": "O5", "mean": -1.58, "tensor": [[-1.61, -0.51, -0.14], [-0.36, -2.05, -0.04], [-0.16, -0.08, -1.09]]}, {"site": "O6", "mean": -1.74, "tensor": [[-1.57, 0.3, 0.37], [0.33, -1.76, -0.51], [0.33, -0.48, -1.9]]}]}, "ground_state": {"method": "r²SCAN", "program": "dft", "energy_above_hull_meV_per_atom": 0, "magnetic_order": "antiferromagnetic", "kind_of_order_is_decided_in_this_method": false}, "notes_on_the_results": {"notes": ["Where the gap without exact exchange is narrow or closed, as it is here, HSE06's electronic permittivity can be far off.", "The remaining notes are on the crystal's structure and ground state.", "Learned potentials relaxed some other structures of this formula and put them higher, and DFT didn't calculate them, so one may still be lower.", "The magnetic order is undecided, since the lowest states are too close to rank with confidence.", "Without a U, the gap in r²SCAN of a compound with moments on an open d shell can be several times too narrow."]}, "run_times": {"this_property": ["HSE06 single point (40 atoms, 24 k-points, spin-polarised): 3.0 min on 16 vCPUs (Intel Xeon).", "HSE06 DFPT permittivity and Born charges with their ground state (40 atoms, 24 k-points, further k-points of its own for the field's response, spin-polarised): 18 min on 32 vCPUs (Intel Xeon).", "Together these used 10 vCPU-hours."]}}